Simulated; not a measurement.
{"property": "how strain changes a hop's barrier", "host": "diamond", "formula": "C", "defect": "an interstitial He", "symbol": "He_i", "method": "Plane-wave PAW DFT, in a supercell of 256 sites with one k-point away from Γ, Gaussian smearing of 0.01 eV and no symmetry, at 0 K and without vibrations, dispersion or spin–orbit coupling. The starts are the lowest form and the highest saddle of the lowest path for long-range travel that a search with elastic bands had found in r²SCAN, without strain and with an older build. r²SCAN relaxed the atoms to 0.005 eV/Å without strain, and to 0.01 at each strain of the series. The saddle, to twice those forces, came from a minimum-mode search that tested its curvature and order once but not its ends, and was mostly followed by relaxations across that mode and our own Newton steps along it. HSE06 and PBEsol each moved the atoms again, without strain. Each method has its own lattice and elastic constants, and its cutoff's middle is 450 eV in r²SCAN, 390 eV in HSE06 and 390 eV in PBEsol. Each relaxed cell was searched for lower electronic states. A strained one starts from the unstrained structure and magnetic order, so another form may come lower under strain. Dipoles come from the stress less the perfect supercell's, averaged over the defect's own symmetry.", "known_error": "This kind missed its check against measurements. The main methods missed five measured migration volumes, all small, by 93% of their mean size on average. Only one was in a host with a gap, germanium, where r²SCAN has the right sign but over twice the size. No saddle's anisotropy was checked. A migration volume can depend on the supercell's size, mostly in oxides and Ge. In r²SCAN a larger supercell changed 13 of 77 migration volumes by over 10% and 0.5 Å³, with a median of 19% among those. Ten of them were among the 32 in oxides, and two among the five in Ge.", "definitions": "Strain and stress are positive in tension. The conventional cell's a lies along x and its b in the plane of x and y, and tensors are listed as xx, yy, zz, yz, xz and xy. The elastic dipole is minus the formation energy's slope in the strain, with the atoms' chemical potentials fixed. The relaxation volume is that energy's slope in the pressure, where 1 Å³ is 6.24 meV/GPa. It's the crystal's change of volume at a fixed number of sites. An atom's listed neighbours are only its nearest, and may leave out bonds that are over about a tenth longer. The barrier is the saddle's energy over the lowest form's, which needn't lie beside it, and leaves out the defect's formation. The migration dipole is the saddle's less the mean over the lowest form's orientations, and a positive migration volume means that pressure raises the barrier. Under biaxial strain the crystal is a film on the named plane with a free face, and under uniaxial stress a bar along the named direction with free sides, both by linear elasticity. Slopes are for the printed orientation under each equivalent plane or direction. The series takes at each sign the one that lowers the energy most, as if the defect could turn, and does so for the form and the saddle separately, so it gives the easiest copy of this hop, which needn't be enough for long-range travel. The barrier's slopes hold only while a strain splits the lowest form's orientations by less than kT.", "notes": ["This charge needn't be the stable one at a given Fermi level."], "host_crystal": {"space_group": "Fd-3m", "a_b_c_Å": {"r²SCAN": [3.56, 3.56, 3.56], "HSE06": [3.545, 3.545, 3.545], "PBEsol": [3.554, 3.554, 3.554]}, "volume_per_atom_Å3": {"r²SCAN": 5.64, "HSE06": 5.57, "PBEsol": 5.61}, "bulk_modulus_GPa": {"r²SCAN": 451, "HSE06": 471, "PBEsol": 451}, "elastic_constants_in_r²SCAN_GPa": {"C11": 1113, "C12": 120, "C44": 588}, "band_gap_eV": {"r²SCAN": 4.36, "HSE06": 5.33, "PBEsol": 4.03}, "gap_under_pressure_meV_per_GPa": {"r²SCAN": 5.1, "HSE06": 5.3, "PBEsol": 5.0}}, "lowest_form": {"charge": 0, "net_spin_μB": 0, "structure_in_r²SCAN": {"point_group_within_0.04_Å": "-43m", "in_words": "One He lies between the sites, with 4 C at 1.60 Å and 6 C at 1.82 Å.", "nearest_atoms_Å": ["He 0.00 0.00 0.00", "C -0.92 -0.92 0.92", "C 0.92 0.92 0.92", "C 0.92 -0.92 -0.92", "C -0.92 0.92 -0.92", "C 0.00 0.00 1.82", "C 0.00 0.00 -1.82", "C 0.00 -1.82 0.00", "C 1.82 0.00 0.00", "C -1.82 0.00 0.00", "C 0.00 1.82 0.00"]}, "Bader_charges_and_volumes_in_r²SCAN": "He -0.08 e and 2.2 Å³", "elastic_dipole_eV": {"r²SCAN": [12.1, 12.1, 12.1, 0.0, 0.0, 0.0], "HSE06": [12.0, 12.0, 12.0, 0.0, 0.0, 0.0], "PBEsol": [11.6, 11.6, 11.6, 0.0, 0.0, 0.0]}, "relaxation_volume_Å3": {"r²SCAN": 4.3, "HSE06": 4.1, "PBEsol": 4.1}}, "saddle": {"charge": 0, "net_spin_μB": 0, "structure_in_r²SCAN": {"point_group_within_0.04_Å": "-3m", "in_words": "One He lies between the sites, with 6 C at 1.58 Å.", "nearest_atoms_Å": ["He 0.00 0.00 0.00", "C 0.49 0.49 1.43", "C -0.49 -0.49 -1.43", "C 1.43 -0.49 0.49", "C 0.49 -1.43 -0.49", "C -0.49 1.43 0.49", "C -1.43 0.49 -0.49"]}, "Bader_charges_and_volumes_in_r²SCAN": "He -0.09 e and 2.3 Å³", "elastic_dipole_eV": {"r²SCAN": [15.1, 15.1, 15.1, 8.2, 8.2, -8.2], "HSE06": [15.0, 15.0, 15.0, 8.1, 8.1, -8.1], "PBEsol": [14.6, 14.6, 14.6, 8.0, 8.0, -8.0]}, "relaxation_volume_Å3": {"r²SCAN": 5.4, "HSE06": 5.1, "PBEsol": 5.2}}, "hop": {"largest_moves_between_its_ends": "He by (-0.9, -0.9, 0.9) Å", "barrier_eV": {"r²SCAN": 2.26, "HSE06": 2.33, "PBEsol": 2.24}, "migration_dipole_eV": {"r²SCAN": [3.0, 3.0, 3.0, 8.2, 8.2, -8.2], "HSE06": [3.0, 3.0, 3.0, 8.1, 8.1, -8.1], "PBEsol": [3.0, 3.0, 3.0, 8.0, 8.0, -8.0]}, "migration_volume_Å3": {"r²SCAN": 1.1, "HSE06": 1.0, "PBEsol": 1.1}, "slopes_of_the_barrier": {"meV_per_%_of_biaxial_strain": {"(0 0 1), (0 1 0), (1 0 0)": {"r²SCAN": -54, "HSE06": -53, "PBEsol": -52}}, "meV_per_%_of_strain_under_uniaxial_stress": {"[1 1 0], [1 0 -1], [0 1 -1]": {"r²SCAN": 56, "HSE06": 56, "PBEsol": 55}, "[1 -1 0], [0 1 1], [1 0 1]": {"r²SCAN": -109, "HSE06": -108, "PBEsol": -106}}}, "classical_rates_with_an_assumed_prefactor_of_1e13_per_s": {"at_400_°C": {"log10_of_hops_per_s": {"r²SCAN": -3.9, "HSE06": -4.5, "PBEsol": -3.8}, "factor_at_1_GPa_of_pressure": {"r²SCAN": 0.89, "HSE06": 0.89, "PBEsol": 0.89}, "range_of_the_methods_in_decades": 0.7}, "at_1000_°C": {"log10_of_hops_per_s": {"r²SCAN": 4.0, "HSE06": 3.8, "PBEsol": 4.1}, "factor_at_1_GPa_of_pressure": {"r²SCAN": 0.94, "HSE06": 0.94, "PBEsol": 0.94}, "range_of_the_methods_in_decades": 0.4}}}, "agreement_of_the_methods": "Each of the defect's volumes and slopes has 3 methods. Of the 6 that aren't close to zero, they agree on every sign, and their range is a median 4% of the largest size.", "series_in_r²SCAN": {"hydrostatic_pressure": {"volume_change_%": [-1.5, 0.0, 1.5], "pressure_GPa": [6.97, 0.0, -6.56], "lowest_form": {"change_in_formation_energy_meV": [183, 0, -179], "mean_distance_from_He_to_its_4_nearest_C_Å": [1.592, 1.6, 1.608]}, "saddle": {"change_in_formation_energy_meV": [228, 0, -224], "mean_distance_from_He_to_its_6_nearest_C_Å": [1.576, 1.585, 1.594]}, "barrier_eV": [2.309, 2.264, 2.219]}, "biaxial_strain_on_(0 0 1)_unless_another_is_named": {"strain_%": [-2.0, -1.0, 0.0, 1.0, 2.0], "stress_GPa": [-26.07, -12.54, 0.0, 11.62, 22.38], "volume_change_per_unit_strain": 1.78, "lowest_form": {"change_in_formation_energy_meV": [450, 220, 0, -211, -412], "mean_distance_from_He_to_its_4_nearest_C_Å": [1.58, 1.59, 1.6, 1.61, 1.62]}, "saddle": {"change_in_formation_energy_meV": [550, 272, 0, -266, -526], "mean_distance_from_He_to_its_6_nearest_C_Å": [1.565, 1.575, 1.585, 1.595, 1.606]}, "barrier_eV": [2.364, 2.316, 2.264, 2.208, 2.15]}, "uniaxial_stress_along_[1 1 0]_unless_another_is_named": {"strain_%": [-1.0, 0.0, 1.0], "stress_GPa": [-12.3, 0.0, 11.54], "volume_change_per_unit_strain": 0.88, "lowest_form": {"change_in_formation_energy_meV": [107, 0, -106], "mean_distance_from_He_to_its_4_nearest_C_Å": [1.595, 1.6, 1.605]}, "saddle": {"direction": ["[1 1 0]", null, "[1 -1 0]"], "change_in_formation_energy_meV": [49, 0, -214], "mean_distance_from_He_to_its_6_nearest_C_Å": [1.582, 1.585, 1.593]}, "barrier_eV": [2.206, 2.264, 2.155]}}, "run_times": ["r²SCAN relaxation and search for lower states of the perfect supercell, in the DFT code (256 atoms): 114 s on 8 vCPUs (AMD EPYC).", "r²SCAN relaxation and search for lower states, in the DFT code (257 atoms): 139 s on 8 vCPUs (Intel Xeon).", "r²SCAN relaxations and searches for lower states under strain of the perfect supercell, in the DFT code, 4 runs (256 atoms): 117 to 201 s each on 8 vCPUs (AMD EPYC).", "r²SCAN relaxations and searches for lower states under strain, in the DFT code (257 atoms): 608 s on 8 vCPUs (AMD EPYC).", "r²SCAN saddle search and search for lower states, in the DFT code (257 atoms): 329 s on 8 vCPUs (AMD EPYC).", "r²SCAN saddle searches and searches for lower states under strain, in the DFT code (257 atoms): 528 s on 8 vCPUs (AMD EPYC).", "HSE06 relaxation and search for lower states of the perfect supercell, in the DFT code (256 atoms): 571 s on 8 vCPUs (AMD EPYC).", "HSE06 relaxation and search for lower states, in the DFT code (257 atoms): 952 s on 8 vCPUs (Intel Xeon).", "HSE06 saddle search and search for lower states, in the DFT code (257 atoms): 1,223 s on 8 vCPUs (Intel Xeon).", "PBEsol relaxation and search for lower states of the perfect supercell, in the DFT code (256 atoms): 39 s on 8 vCPUs (AMD EPYC).", "PBEsol relaxation and search for lower states, in the DFT code (257 atoms): 324 s on 8 vCPUs (Intel Xeon).", "PBEsol saddle search and search for lower states, in the DFT code (257 atoms): 302 s on 8 vCPUs (Intel Xeon)."]}